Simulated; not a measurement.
{"formula": "BaB6", "space_group": "Pm-3m", "property": "relaxed structure and ground state", "method": {"name": "rVV10", "program": "VASP 6.6.1", "in_general": "The crystal is relaxed with density functional theory in VASP, a plane-wave PAW code, using rVV10, a nonlocal van der Waals functional, with spin. DFT starts from a learned potential's guess (PET-MAD or PET-OMat) where that lies near the starting structure, and from the starting structure too where the guess goes far. A few collinear magnetic orders are tried wherever a moment survives, and the relaxation keeps the starting symmetry unless such an order lowers it. All this is at 0 K, for perfectly ordered crystals, without zero-point energy, spin–orbit coupling or a Hubbard U. VASP gives the energies, forces and stresses, and our own optimiser moves the atoms and the cell, with the stress corrected for the finite cutoff."}, "values": {"volume_Å3_per_atom": 11.16, "density_g_per_cm3": 4.3, "formation_energy_eV_per_atom": -0.456, "band_gap_eV": 0.0, "magnetic_order": "none"}, "structure": {"cell": {"a": 4.275}, "sites": [["Ba", "1a", 0, 0, 0], ["B", "6f", 0.2055, 0.5, 0.5]], "relaxed_in": "rVV10", "starting_structure": "a measured one from the Crystallography Open Database", "before_relaxation": {"space_group": "Pm-3m", "cell": {"a": 4.268}, "sites": [["Ba", "1a", 0, 0, 0], ["B", "6f", 0.207, 0.5, 0.5]]}}, "measured": ["Measured at an unlisted temperature: a = 4.268 Å (Comptes Rendus Hebdomadaires des Seances de l'Academie des Sciences 234, 2621, 1952; COD 1009052). The relaxed volume is 0.5% larger. In the measured cell, the relaxed fractional coordinates put every atom within 0.01 Å of its measured place."], "notes_on_the_results": {"notes": ["Relaxed BaB₆: space group Pm-3m, 7 atoms in the primitive cell, 11.16 Å³ per atom, 4.30 g/cm³", "Neighbours: Ba has 24 B at 3.15 Å. B has 5 B (1 at 1.76 and 4 at 1.78 Å) and 4 Ba at 3.15 Å.", "Formation energy: −0.456 eV per atom, from bcc Ba (space group Im-3m) and α-rhombohedral B (space group R-3m).", "Magnetism: no moments survive from a start with parallel spins.", "Band gap (rVV10): none, or under 0.05 eV, as the valence and conduction bands touch or nearly do. The density of states at the Fermi level, averaged over about 0.1 eV, is under 0.02 per eV per atom."]}, "run_times": {"this_calculation": ["VASP, rVV10 single point, 3 runs (7 atoms): from 17 s (54 k-points, spin-polarised, light settings) to 22 s (9×9×9 k-mesh) on 16 vCPUs, summing to 57 s.", "The learned potential PET-OMat, finite-difference Hessian to precondition DFT's relaxation (7 atoms): 10 s on 4 vCPUs (AMD EPYC).", "VASP, rVV10 relaxation (7 atoms, 108 k-points, 4 steps): 27 s on 16 vCPUs (AMD EPYC).", "VASP, rVV10 single point with band energies (7 atoms, 9×9×9 k-mesh, bands at 281 k-points): 47 s on 16 vCPUs (AMD EPYC).", "Together these used 36 vCPU-minutes."]}}